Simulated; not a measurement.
{"material": "amorphous SiO₂/largely crystalline HfO₂ with an oxide layer of 75% Mg and 25% W", "family": "dipole layers between amorphous silica and largely crystalline hafnia", "design": {"dopant": "Mg", "codopant": "W", "share": 25}, "added_cations_1e14_per_cm2": {"Mg": 5.44, "W": 1.81}, "method": "Learned potentials made this structure. NEP89 quenched the two films, and PET-MAD relaxed them, and then, with every mass set to 25 u, melted the middle of the stack at 5000 K, held it at 3200 K for 4.5 ps, cooled it to 1400 K in 9 ps and then to 100 K, and relaxed it. r²SCAN at 500 eV (PAW, Γ point, dipole correction) then relaxed it for up to 12 steps, towards 0.12 eV/Å. Atoms tagged 0 stayed where the potentials put them, and those tagged 2 moved as one body. The undoped stacks' and crystalline oxides' values were calculated beforehand in the DFT code, with the same PAW files. A threshold shift is the vacuum step of a blank, which is the same stack with a layer of HfO₂, less this stack's.", "check_against_measurements": "This method missed its check: for six elements, differences between mean shifts were 0.32 V off, where 0.25 was allowed and predicting no change gives 0.44. That supports a large change's direction, and not its size. The other quantities are unchecked. No measured shift was compared for W.", "limits": "There is no silicon channel, gate metal or fixed charge, and the layer was put at the interface by hand. The potentials have no explicit long-range electrostatics. PET-MAD's energies favour large dipoles more than r²SCAN's do, so it probably exaggerates differences between layers. The slab's free faces can set its gap. The melt's height is fixed by an assumed volume for each oxide, which the added thickness mostly repeats.", "note": "This is one small glass. Its step scatters from glass to glass by 0.6 to 1.2 V, depending on the layer, so only the mean of many is a prediction. A state's shares are as the DFT code divides it among the atoms, and another division would give other shares.", "zero_of_the_shifts": "The blank only adds HfO₂ to HfO₂, which should shift nothing, yet its vacuum step lies 0.26 ± 0.05 V from that of the stack with no layer, for an unknown cause. So the zero of these shifts is unsure by about that much, and those from the blank were mostly more negative than the measured ones. This layer's mean shift is negative from the blank and positive from the stack with no layer, so the calculation doesn't show which way it moves a threshold.", "threshold_shift_of_all_cells_V": {"mean": -0.252, "standard_error": 0.067, "cells": 127, "mean_from_the_stack_with_no_layer": 0.016}, "r2SCAN": {"vacuum_step_hafnia_less_silica_eV": -1.875, "slab_gap_eV": 2.919, "highest_filled_state_shares": {"O": 0.94, "Si": 0.04, "Hf": 0.0, "W": 0.0, "Mg": 0.02}, "lowest_empty_state_shares": {"O": 0.38, "Si": 0.0, "Hf": 0.06, "W": 0.55, "Mg": 0.0}, "threshold_shift_V": 1.107, "largest_force_left_eV_per_angstrom": 0.114, "dopants": {"Mg": {"effective_coordination_number": 4.03, "oxygen_bond_angstrom": 2.009, "share_of_its_oxygens_on_Si": 0.52, "share_of_its_oxygens_on_Hf": 0.65}, "W": {"effective_coordination_number": 4.27, "oxygen_bond_angstrom": 1.82, "share_of_its_oxygens_on_Si": 0.0, "share_of_its_oxygens_on_Hf": 0.5}}, "Si_O_Si_bridges": 42, "oxygens_on_one_Si": 12, "O_O_bonds": 0}, "structure_from_the_learned_potentials": {"cell_angstrom": [10.5, 10.5, 29.0], "elements": "O Si Si O O Si Si O O Si O O O O O O Si Si O O O O O Si O O O O O Si O O Si Si Si O O O O O Si O Si O O Si O Si O O O O O O Si Si Si O Si O Si O O O O O Si Si Si O O O O O Hf O O O O O Hf O Hf O Hf O O O O Hf O O O O O Hf O Hf Hf O Hf O O Hf Hf O O O O Hf O O Hf O O Hf Hf O Hf Hf O Hf Hf O O O Hf O O O O Hf O Hf O O Hf Hf O O O O O O O W O W O O O O Mg O Mg Mg O Mg Mg O O Mg O O", "tags": "10001001011011011111001100001111101001110010110010011001110010110010011122221221212122121122222112222121121211221221121211111121211221122211111111111111111111111111", "positions_angstrom": [[0.327, 3.366, 10.731], [0.858, 0.258, 6.703], [0.683, 7.931, 6.355], [0.767, 7.976, 7.985], [8.412, 2.712, 10.946], [5.648, 7.048, 6.609], [1.409, 3.101, 6.768], [2.7, 0.148, 12.178], [6.904, 7.275, 5.557], [4.165, 0.74, 12.687], [10.471, 9.557, 12.711], [8.52, 2.298, 8.23], [6.726, 3.51, 14.709], [5.38, 0.26, 11.739], [2.857, 6.079, 8.075], [0.788, 1.414, 13.287], [3.4, 10.158, 15.314], [7.009, 10.244, 16.718], [8.918, 7.743, 11.364], [2.033, 8.18, 9.905], [10.346, 3.455, 6.51], [1.143, 9.414, 5.821], [1.925, 9.878, 14.565], [9.405, 9.271, 11.426], [4.306, 6.373, 5.954], [8.108, 4.556, 7.009], [7.948, 8.412, 7.642], [8.141, 2.042, 5.757], [8.053, 10.2, 11.562], [7.626, 2.586, 9.559], [9.01, 5.201, 11.623], [1.639, 5.374, 10.06], [5.105, 6.513, 11.813], [8.178, 8.204, 6.021], [6.636, 0.041, 10.761], [1.36, 10.481, 8.226], [1.685, 6.778, 5.827], [4.15, 2.336, 13.111], [6.413, 9.348, 9.67], [2.151, 6.932, 15.267], [8.206, 0.493, 6.311], [6.148, 6.028, 7.758], [10.303, 2.285, 14.253], [6.993, 0.261, 7.406], [4.164, 4.408, 16.008], [1.381, 10.445, 13.129], [1.627, 2.932, 8.355], [8.802, 3.104, 6.834], [10.223, 9.632, 10.075], [5.395, 8.51, 7.339], [6.852, 3.969, 9.26], [9.589, 3.277, 13.188], [3.977, 6.525, 10.581], [9.749, 0.4, 6.825], [2.838, 5.842, 6.481], [1.668, 3.696, 9.838], [8.19, 6.361, 10.864], [6.61, 6.368, 11.165], [6.639, 9.308, 8.074], [1.596, 1.596, 6.135], [9.518, 3.667, 11.627], [2.412, 4.269, 6.195], [5.074, 7.73, 12.813], [6.647, 1.362, 9.852], [9.667, 7.594, 5.832], [8.064, 9.692, 5.316], [2.629, 6.62, 9.636], [0.899, 9.18, 9.076], [7.376, 5.182, 8.326], [8.355, 6.096, 9.255], [4.817, 5.073, 12.634], [2.962, 3.134, 10.528], [4.471, 6.49, 21.873], [4.141, 8.24, 23.684], [2.992, 9.99, 23.258], [6.95, 4.74, 23.637], [8.382, 4.898, 19.34], [9.394, 8.243, 23.681], [6.993, 9.994, 21.678], [0.775, 2.69, 18.034], [0.329, 1.24, 22.151], [9.662, 8.225, 16.004], [5.586, 4.739, 22.159], [0.571, 8.28, 20.025], [2.996, 2.99, 23.255], [1.698, 4.746, 23.634], [3.561, 10.024, 18.215], [6.998, 6.484, 21.676], [5.453, 6.508, 18.031], [7.15, 9.948, 19.64], [4.469, 2.99, 21.865], [4.467, 9.993, 21.873], [9.72, 6.494, 21.868], [1.696, 1.24, 23.624], [9.393, 4.746, 23.684], [2.074, 9.881, 19.532], [2.942, 7.907, 19.16], [8.249, 6.49, 23.261], [5.584, 1.242, 22.162], [9.391, 1.236, 23.679], [8.247, 2.991, 23.266], [3.47, 2.866, 18.02], [1.743, 2.994, 21.671], [2.101, 2.935, 19.614], [4.623, 4.682, 17.991], [6.999, 2.991, 21.68], [4.177, 8.875, 15.92], [9.719, 2.994, 21.876], [0.602, 1.225, 20.072], [9.871, 1.169, 18.486], [9.713, 9.99, 21.863], [6.952, 8.24, 23.63], [10.048, 4.465, 18.102], [1.743, 9.987, 21.67], [1.748, 6.49, 21.671], [7.297, 3.123, 19.533], [6.96, 6.579, 19.438], [4.138, 1.245, 23.683], [4.983, 3.878, 14.275], [2.995, 6.489, 23.259], [0.146, 6.512, 18.206], [4.56, 1.174, 18.126], [1.722, 6.463, 19.587], [5.887, 4.759, 20.011], [0.571, 4.565, 19.96], [3.311, 1.062, 16.147], [0.334, 4.744, 22.156], [1.438, 4.858, 16.825], [1.7, 8.242, 23.628], [7.284, 6.808, 14.824], [0.548, 9.987, 18.091], [8.247, 9.99, 23.26], [6.949, 1.244, 23.638], [9.779, 8.321, 18.229], [5.877, 8.266, 20.087], [4.14, 4.736, 23.678], [0.333, 8.244, 22.153], [5.581, 8.242, 22.159], [10.149, 6.022, 14.652], [5.844, 1.227, 19.797], [8.731, 2.784, 17.929], [8.383, 1.169, 19.837], [8.461, 10.219, 17.607], [6.097, 9.53, 17.876], [3.064, 4.915, 19.356], [1.359, 5.436, 15.069], [6.148, 3.382, 17.904], [8.673, 6.602, 15.821], [8.395, 8.335, 19.672], [8.798, 4.872, 16.467], [0.717, 3.167, 15.228], [8.071, 7.091, 17.556], [5.567, 8.593, 14.423], [7.224, 9.556, 15.289], [9.185, 9.861, 14.926], [3.194, 3.973, 12.132], [4.477, 10.419, 14.064], [7.484, 2.86, 16.315], [4.465, 8.295, 17.868], [9.326, 1.297, 15.104], [6.335, 1.202, 16.707], [2.205, 2.781, 16.435], [3.114, 1.222, 19.85], [2.296, 4.688, 13.716]]}, "structure_after_r2SCAN": {"cell_angstrom": [10.5, 10.5, 29.0], "elements": "O Si Si O O Si Si O O Si O O O O O O Si Si O O O O O Si O O O O O Si O O Si Si Si O O O O O Si O Si O O Si O Si O O O O O O Si Si Si O Si O Si O O O O O Si Si Si O O O O O Hf O O O O O Hf O Hf O Hf O O O O Hf O O O O O Hf O Hf Hf O Hf O O Hf Hf O O O O Hf O O Hf O O Hf Hf O Hf Hf O Hf Hf O O O Hf O O O O Hf O Hf O O Hf Hf O O O O O O O W O W O O O O Mg O Mg Mg O Mg Mg O O Mg O O", "tags": "10001001011011011111001100001111101001110010110010011001110010110010011122221221212122121122222112222121121211221221121211111121211221122211111111111111111111111111", "positions_angstrom": [[0.342, 3.33, 10.748], [0.858, 0.258, 6.703], [0.683, 7.931, 6.355], [0.767, 7.976, 7.985], [8.411, 2.683, 10.922], [5.648, 7.048, 6.609], [1.409, 3.101, 6.768], [2.631, 0.091, 12.087], [6.904, 7.275, 5.557], [4.094, 0.684, 12.6], [10.401, 9.535, 12.675], [8.52, 2.298, 8.23], [6.665, 3.231, 14.578], [5.328, 0.216, 11.68], [2.857, 6.079, 8.075], [0.837, 1.334, 13.373], [3.347, 9.938, 15.184], [6.965, 9.904, 16.555], [8.896, 7.713, 11.35], [2.018, 8.163, 9.915], [10.346, 3.455, 6.51], [1.143, 9.414, 5.821], [1.885, 9.649, 14.438], [9.355, 9.248, 11.381], [4.306, 6.373, 5.954], [8.108, 4.556, 7.009], [7.948, 8.412, 7.642], [8.141, 2.042, 5.757], [8.018, 10.186, 11.532], [7.612, 2.579, 9.545], [9.034, 5.161, 11.626], [1.641, 5.347, 10.07], [5.122, 6.449, 11.729], [8.178, 8.204, 6.021], [6.606, 0.033, 10.733], [1.36, 10.481, 8.226], [1.685, 6.778, 5.827], [4.09, 2.265, 13.031], [6.407, 9.33, 9.661], [2.199, 6.771, 15.353], [8.206, 0.493, 6.311], [6.148, 6.028, 7.758], [10.252, 2.181, 14.246], [6.993, 0.261, 7.406], [4.141, 4.166, 15.927], [1.346, 10.357, 13.071], [1.627, 2.932, 8.355], [8.802, 3.104, 6.834], [10.198, 9.615, 10.052], [5.395, 8.51, 7.339], [6.852, 3.969, 9.26], [9.562, 3.156, 13.161], [3.98, 6.46, 10.525], [9.749, 0.4, 6.825], [2.838, 5.842, 6.481], [1.666, 3.668, 9.835], [8.213, 6.312, 10.846], [6.629, 6.301, 11.107], [6.639, 9.308, 8.074], [1.596, 1.596, 6.135], [9.517, 3.615, 11.62], [2.412, 4.269, 6.195], [5.056, 7.705, 12.667], [6.622, 1.363, 9.84], [9.667, 7.594, 5.832], [8.064, 9.692, 5.316], [2.612, 6.603, 9.624], [0.899, 9.18, 9.076], [7.376, 5.182, 8.326], [8.395, 6.066, 9.241], [4.841, 5.033, 12.569], [2.967, 3.088, 10.496], [4.384, 6.136, 21.675], [4.053, 7.886, 23.486], [2.905, 9.636, 23.06], [6.862, 4.386, 23.44], [8.302, 4.571, 19.135], [9.306, 7.889, 23.484], [6.905, 9.639, 21.481], [0.714, 2.351, 17.849], [0.241, 0.886, 21.954], [9.64, 7.972, 15.842], [5.498, 4.385, 21.962], [0.508, 7.928, 19.826], [2.908, 2.636, 23.058], [1.61, 4.391, 23.436], [3.562, 9.657, 18.098], [6.911, 6.13, 21.479], [5.407, 6.178, 17.86], [7.07, 9.612, 19.456], [4.381, 2.636, 21.667], [4.379, 9.639, 21.676], [9.632, 6.14, 21.671], [1.609, 0.886, 23.426], [9.306, 4.391, 23.487], [2.004, 9.529, 19.334], [2.841, 7.513, 18.879], [8.161, 6.136, 23.064], [5.496, 0.888, 21.965], [9.304, 0.882, 23.482], [8.159, 2.637, 23.069], [3.413, 2.579, 17.897], [1.656, 2.64, 21.474], [2.016, 2.619, 19.441], [4.57, 4.362, 17.935], [6.911, 2.637, 21.482], [4.183, 8.676, 15.731], [9.632, 2.64, 21.678], [0.518, 0.875, 19.885], [9.814, 0.842, 18.29], [9.625, 9.636, 21.665], [6.864, 7.886, 23.432], [9.966, 4.122, 17.887], [1.656, 9.633, 21.473], [1.66, 6.136, 21.474], [7.238, 2.788, 19.348], [6.916, 6.272, 19.233], [4.05, 0.891, 23.486], [4.964, 3.762, 14.175], [2.908, 6.135, 23.062], [0.002, 6.179, 18.006], [4.468, 0.863, 17.983], [1.629, 6.095, 19.358], [5.816, 4.415, 19.823], [0.474, 4.218, 19.755], [3.2, 0.783, 16.09], [0.246, 4.39, 21.959], [1.554, 4.632, 16.877], [1.612, 7.888, 23.431], [7.378, 6.498, 14.544], [0.508, 9.664, 17.898], [8.159, 9.636, 23.062], [6.862, 0.89, 23.441], [9.717, 8.011, 18.043], [5.798, 7.924, 19.901], [4.052, 4.382, 23.481], [0.245, 7.89, 21.956], [5.494, 7.887, 21.962], [10.268, 5.776, 14.61], [5.762, 0.863, 19.638], [8.66, 2.462, 17.756], [8.311, 0.827, 19.637], [8.43, 9.903, 17.405], [6.107, 9.1, 17.678], [3.012, 4.561, 19.326], [1.462, 5.249, 15.12], [6.066, 3.022, 17.747], [8.687, 6.317, 15.64], [8.326, 8.008, 19.488], [8.731, 4.58, 16.272], [0.619, 3.087, 15.251], [7.997, 6.81, 17.338], [5.55, 8.562, 14.232], [7.223, 9.322, 15.084], [9.198, 9.669, 14.821], [3.204, 4.0, 12.054], [4.403, 10.339, 13.964], [7.398, 2.5, 16.154], [4.414, 7.946, 17.648], [9.285, 1.142, 15.057], [6.254, 0.841, 16.587], [2.178, 2.532, 16.323], [3.017, 0.885, 19.649], [2.383, 4.517, 13.752]]}, "run_times": ["melt and quench of 2 cells with the learned potential PET-MAD, 64 runs (164 atoms): 1,999 to 5,488 s each on 4 vCPUs (AMD EPYC, Intel Xeon).", "r²SCAN relaxation, 128 runs (164 atoms): 104 to 896 s each on 16 vCPUs (AMD EPYC, Intel Xeon).", "HSE06 single point, 4 runs (164 atoms): 408 to 715 s each on 16 vCPUs (AMD EPYC, Intel Xeon)."]}